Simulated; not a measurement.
{"formula": "Sb2Se3", "space_group": "P2_1/m", "property": "Seebeck coefficient against doping and temperature", "of": {"carriers": "electrons"}, "method": {"name": "Boltzmann equation at a constant relaxation time, on r²SCAN's bands with spin–orbit coupling and without rVV10", "program": "The DFT code and BoltzTraP2 26.3.1", "known_error": "In our tests on 18 doped crystals with gaps under 1 eV in r²SCAN, it missed 76 measured coefficients by 24 μV/K in the median, and nine in ten by under 100."}, "notes": ["BoltzTraP2 interpolated the bands from 324 k-points that symmetry leaves distinct, and misses further points near the edges by about 6 meV.", "Each mass is that of one parabolic band with as many electrons and the same conductivity or Seebeck coefficient. Those are of the electrons alone, and count the undoped crystal's own among them.", "The values without an axis are for grains of all orientations side by side. In so low a symmetry the axes are the conductivity's principal ones, which are found anew at each doping and temperature.", "While one sign of carrier conducts, the coefficient depends on how the relaxation time changes with energy, and not on its length. The second set of values has scattering in proportion to the density of states, which in doped crystals missed measurements by more, nearly always falling short, and sometimes had the wrong sign.", "Doping only moves the Fermi level in the static crystal's bands, which is crude at 10²¹ per cm³. Phonon drag and polarons are left out, and whether the crystal can be so doped or so heated isn't calculated."], "caution": "Some of these results are doubtful; see the notes after them.", "values": {"net_doping_per_cm3": [1e+18, 1e+19, 1e+20, 1e+21], "seebeck_coefficient_microvolt_per_K": {"300 K": [-294, -127, -73, -35], "600 K": [-73, -230, -145, -70], "900 K": [4, -152, -204, -100]}, "seebeck_coefficient_with_scattering_by_density_of_states_microvolt_per_K": {"300 K": [-235, -72, 30, -13], "600 K": [-104, -133, -2, -19], "900 K": [10, -71, -44, -16]}, "seebeck_coefficient_by_axis_microvolt_per_K": {"best conducting": {"300 K": [-295, -128, -73, -26], "600 K": [-90, -231, -139, -56], "900 K": [-5, -155, -192, -84]}, "second": {"300 K": [-287, -118, -76, -41], "600 K": [34, -213, -160, -80], "900 K": [97, -85, -226, -111]}, "third": {"300 K": [-309, -142, -68, -45], "600 K": [-282, -256, -142, -84], "900 K": [-214, -265, -206, -116]}}, "conductivity_over_relaxation_time_1e18_per_ohm_m_s": {"300 K": [0.14, 1.2, 7.4, 43], "600 K": [0.28, 0.98, 6.7, 41], "900 K": [1.1, 1.2, 5.9, 39]}, "conductivity_over_relaxation_time_by_axis_1e18_per_ohm_m_s": {"best conducting": {"300 K": [0.22, 2.0, 12, 61], "600 K": [0.45, 1.6, 11, 58], "900 K": [1.7, 1.9, 9.3, 54]}, "second": {"300 K": [0.13, 1.1, 5.1, 45], "600 K": [0.29, 0.83, 5.1, 43], "900 K": [1.1, 1.1, 4.9, 40]}, "third": {"300 K": [0.06, 0.58, 4.6, 22], "600 K": [0.11, 0.52, 4.0, 23], "900 K": [0.42, 0.63, 3.4, 23]}}, "undoped_seebeck_coefficient_microvolt_per_K": {"300 K": 95, "600 K": 62, "900 K": 25}, "undoped_seebeck_coefficient_with_scattering_by_density_of_states_microvolt_per_K": {"300 K": -104, "600 K": -14, "900 K": 22}, "undoped_seebeck_coefficient_by_axis_microvolt_per_K": {"best conducting": {"300 K": 65, "600 K": 44, "900 K": 16}, "second": {"300 K": 233, "600 K": 165, "900 K": 115}, "third": {"300 K": -341, "600 K": -226, "900 K": -200}}, "undoped_conductivity_over_relaxation_time_1e18_per_ohm_m_s": {"300 K": 0.01, "600 K": 0.28, "900 K": 1.1}, "undoped_conductivity_over_relaxation_time_by_axis_1e18_per_ohm_m_s": {"best conducting": {"300 K": 0.015, "600 K": 0.43, "900 K": 1.7}, "second": {"300 K": 0.012, "600 K": 0.31, "900 K": 1.2}, "third": {"300 K": 0.0027, "600 K": 0.087, "900 K": 0.4}}, "undoped_carriers_of_each_sign_per_cm3": {"300 K": 3.3e+16, "600 K": 1.2e+18, "900 K": 6.6e+18}, "fermi_level_above_the_conduction_band_bottom_eV": {"300 K": [-0.02, 0.06, 0.23, 0.44], "600 K": [-0.09, 0.01, 0.19, 0.43], "900 K": [-0.1, -0.05, 0.13, 0.41]}, "conductivity_mass_in_electron_masses": {"300 K": [0.21, 0.23, 0.38, 0.66], "600 K": [0.28, 0.29, 0.42, 0.68], "900 K": [0.39, 0.4, 0.48, 0.72]}, "seebeck_mass_in_electron_masses": {"300 K": [0.21, 0.22, 0.54, 1.2], "600 K": [0.3, 0.32, 0.63, 1.2], "900 K": [0.51, 0.53, 0.74, 1.2]}, "highest_power_factor_over_relaxation_time_1e10_W_per_m_K2_s": {"300 K": 8.2, "600 K": 23, "900 K": 41}, "doping_at_that_power_factor_per_cm3": {"300 K": 4e+20, "600 K": 5e+20, "900 K": 6e+20}, "seebeck_coefficient_at_that_power_factor_microvolt_per_K": {"300 K": -63, "600 K": -100, "900 K": -122}, "with_a_coefficient_of_at_least_100_microvolt_per_K": {"highest_power_factor_over_relaxation_time_1e10_W_per_m_K2_s": {"300 K": 1.9}, "doping_at_that_power_factor_per_cm3": {"300 K": 9e+18}, "seebeck_coefficient_at_that_power_factor_microvolt_per_K": {"300 K": -131}}, "gap_of_these_bands_eV": 0.24}, "structure": {"cell": {"a": 6.317, "b": 3.997, "c": 11.278, "beta": 97.17}, "sites": [["Sb", "2e", 0.18, 0.25, 0.1252], ["Sb", "2e", 0.2367, 0.25, 0.4706], ["Se", "2e", 0.5888, 0.25, 0.3703], ["Se", "2e", 0.7721, 0.25, 0.0504], ["Se", "2e", 0.9334, 0.25, 0.7043]], "relaxed_in": "r²SCAN+rVV10", "starting_structure": "a calculated one from the Open Quantum Materials Database"}, "ground_state": {"method": "r²SCAN+rVV10", "program": "dft", "energy_above_hull_meV_per_atom": 43, "magnetic_order": "none"}, "notes_on_the_results": {"notes": ["The undoped crystal's own electrons and holes change the coefficient by 10 μV/K or more up to 10¹⁹ per cm³ at 600 K and up to 10¹⁹ at 900 K, and the second set's often at heavier doping and lower temperature too. Those values, of which some even have their sign reversed, hang on the gap, and on giving electrons and holes the same relaxation time. r²SCAN usually makes a gap too narrow. HSE06 gives these bands a gap of 0.42 eV.", "The bands have a gap of 0.24 eV, against a gap of 0.33 eV without spin–orbit coupling.", "Within 0.3 eV of their bottom, the conduction bands have minima at the zone-boundary point k = (0.5, 0, −0.5) (one valley), at Γ (one valley, 0.27 eV higher) and at a point near k = (0.5, 0.22, −0.5) (2 valleys, 0.29 eV higher). Here k is in the reciprocal axes of the conventional cell. Valleys with a barrier of under 15 meV between them count as one.", "The undoped values hang on the gap, and the coefficient above all on the assumption that electrons and holes have the same relaxation time. At 300 and 600 K the two sets disagree even in its sign, so the bands alone don't settle it. At 300 K they hold only for a perfect crystal, since a real one's defects can outnumber so few carriers.", "The highest power factor is sought among the dopings of 10¹⁷ to 10²¹ per cm³ that give the coefficient the carriers' own sign, and leave the Fermi level within 0.5 eV of the gap. At 300 K its coefficient is under 100 μV/K in size, so the carriers' own conduction of heat would leave a poor thermoelectric.", "The remaining notes are on the crystal's structure and ground state.", "The crystal's relaxation moved far from the starting structure.", "The crystal lies 43 meV per atom above another structure of this formula, a measured one (COD 1537807) in space group Pnma, whose strongest bonds, judged by their lengths, form chains.", "In r²SCAN+rVV10, a gap as narrow as this crystal's is often half the real one, or less."]}, "run_times": {"this_property": ["r²SCAN single point, 2 runs (10 atoms): 7 s (36 k-points) and 13 s (144 k-points) on 4 vCPUs (AMD EPYC).", "r²SCAN single point with band energies (10 atoms, 80 k-points, bands at 150 k-points): 14 s on 16 vCPUs (AMD EPYC).", "r²SCAN single point with band energies (10 atoms, 80 k-points, bands at 21 k-points): 13 s on 4 vCPUs (AMD EPYC).", "r²SCAN+SOC single point with band energies, 4 runs (10 atoms, 72 k-points): from 24 s (bands at 45 k-points) to 61 s (bands at 176 k-points) on 16 vCPUs (AMD EPYC), summing to 2.5 min.", "BoltzTraP2, band interpolation and Boltzmann transport (10 atoms, 7 bands, 324 irreducible k-points): 14 s on 4 vCPUs (Intel Xeon).", "BoltzTraP2, band interpolation and search for valleys (10 atoms, 7 bands, 324 irreducible k-points): 10 s on 4 vCPUs (Intel Xeon).", "Together these used 48 vCPU-minutes."]}}